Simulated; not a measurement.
{"material": "IrSi on InGaAs₂(110)", "family": "semiconductors under one contact", "design": {"semiconductor": "InGaAs2", "face": "(110)", "contact": "IrSi"}, "name": "IrSi on InGaAs₂(110)", "semiconductor": "InGaAs2", "semiconductor_face": "(110)", "contact": "IrSi", "contact_structure": "MnP type", "contact_space_group": "Pnma", "spin": "none, so any magnetic order is left out", "terminating_element": null, "segregated_element": null, "method": "Periodic cells of alternating semiconductor and contact, each with two interfaces and its own orientation of the contact, which takes the strain. The learned potential PET-MAD chose each cell's endings and arrangement. Our DFT code then relaxed all but the semiconductor's middle in r²SCAN (PAW, 480 eV). A barrier joins r²SCAN's Fermi level to the bulk's HSE06 band edges through the electrostatic potential in that middle, with spin–orbit coupling in the valence edge. It and the interface energy are means of the cell's two interfaces. The interface energy is against the bulk semiconductor and the strained contact, whose strain energy is the learned potential's, at the chemical potentials given, which are in the middle of any range that is left free, and against the pure element for any added atoms. That with no reservoir has each cell at the potentials that favour it least, of those that the two crystals allow with the difference between the two mixed elements held as given. A relaxation has settled once its forces are under 0.12 eV/Å and the next step promises under 0.03 eV, or once they are under 0.35 eV/Å and two steps have gained under 0.03 eV.", "check_against_measurements": {"summary": "The calculated electron barriers were compared with 84 published values, for cleanly laid metals and a few silicides on 16 semiconductors, and their difference between two semiconductors under one contact was 0.42 eV off (root mean square), or 0.38 eV without two partly finished cases. Diamond, SiC, GaN and ZnO were then set aside, as their barriers had been 0.6 to 1.2 eV off in separate checks of changing the contact, and on the other eleven it was 0.30 eV off, against 0.58 eV for predicting none, with barriers that were 0.16 eV too low on average, and nearly 0.4 eV on ZnS, ZnTe and CdTe. The difference between two contacts on one III–V crystal was worse than predicting none, and so was that between two nitrides or other such compounds on Si or Ge. On Ge, counting a later comparison, six of the seven contacts that were calculated under 0.35 eV measure 0.49 to 0.60. The ordered alloys, InAs, GaSb, AlSb, AlP, BP, BAs, BeTe, CdSe, the polar faces of CdS, compound contacts on any of these but Si and Ge, hole barriers, interface energies and the effect of changing the face are unchecked.", "properties": {"electron barrier": {"bar": "missed, with an error in a change of 0.42 eV, against a bar of 0.40 and 1.50 for predicting no change, once two partly finished cases are counted", "least_change_taken_as_resolved": "0.45 eV"}}, "failed": {"a barrier's change between two contacts on one III–V crystal": "an error in a change of 0.22 eV, against a bar of 0.40 and 0.17 for predicting no change", "a barrier's change between two nitrides or other such compounds on Si or Ge": "an error in a change of 0.36 eV, against a bar of 0.40 and 0.26 for predicting no change"}}, "notes": ["arsenic's chemical potential is against its layers as r²SCAN relaxed them, which lie much further apart than in grey arsenic", "every interface is clean and at 0 K; the search lets the outer 3 to 4 Å of each crystal mix, which for a reactive metal can take up most or all of the contact, as that may be only 11 Å thick", "the search is short and can miss the lowest arrangement, and the barriers have no image lowering or band bending", "the k-mesh is shifted to leave out the zone's centre, so states at a band's very edge aren't sampled; a negative barrier means that the Fermi level lies in the band, and its size is rough", "VASP supplied the band edges' small steps from the k-mesh to the true extrema, and the spin–orbit shift", "the two mixed elements' chemical potentials differ as the energies of formation of InAs and GaAs do, or as nearly as the contact allows", "InGaAs₂ is an ordered crystal, which stands for the alloy with equal parts"], "caution": "Some of these results are doubtful; see the notes after them.", "electron_barrier_eV": -0.23, "hole_barrier_eV": 0.75, "hse06_band_gap_eV": 0.52, "interface_energy_J_per_m2": 1.23, "interface_energy_with_no_reservoir_J_per_m2": 1.41, "values_are": "means over the cells", "cells_without_a_result": 0, "barrier_standard_error_eV": 0.1, "barrier_standard_error_is": "from the 0.14 eV by which such a contact's cells usually scatter", "chemical_potentials_against_the_elements_eV": {"In": -0.36, "Ga": -0.49, "As": -0.36, "Ir": -0.73, "Si": -0.73}, "cells": [{"contact_face": "(010)", "contact_strains_percent": [-0.1, -5.5], "area_angstrom2": 98.4, "formula": "As52Ga28In24Ir54Si54", "electron_barrier_eV": -0.25, "hole_barrier_eV": 0.77, "interface_energy_J_per_m2": 1.27, "k_mesh": [4, 2, 1], "largest_force_eV_per_angstrom": 0.042, "relaxation_settled": true, "thickest_mixed_layer_angstrom": 0.0, "contact_atoms": 108, "contact_atoms_over_3.6_angstrom_from_the_semiconductors": 74, "structure_from_the_learned_potential": {"lattice_angstrom": [[0.0, 5.92, 0.0], [-16.617, 0.0, 0.0], [-1.413, -0.013, 42.929]], "species": ["Si", "Ir", "Si", "Si", "Ir", "Ir", "Si", "Si", "Ir", "Si", "Ir", "Ir", "Ir", "Ir", "Ir", "Si", "Si", "Si", "Si", "Si", "Ir", "Ir", "Si", "Ir", "As", "As", "As", "Ga", "Ga", "Ga", "As", "Ga", "As", "In", "As", "In", "As", "In", "In", "As", "Ga", "Ga", "Ga", "Ga", "As", "As", "As", "As", "As", "In", "As", "In", "As", "In", "As", "In", "Ga", "As", "Ga", "As", "Ga", "As", "Ga", "As", "As", "In", "As", "In", "As", "In", "As", "In", "Ga", "As", "Ga", "As", "Ga", "As", "Ga", "As", "As", "In", "As", "In", "As", "In", "As", "In", "Ga", "As", "Ga", "As", "Ga", "As", "Ga", "As", "As", "As", "As", "As", "In", "In", "In", "In", "Ga", "Ga", "Ga", "Ga", "As", "As", "As", "As", "As", "As", "In", "As", "In", "As", "In", "In", "Ga", "Ga", "Ga", "Ga", "As", "As", "As", "As", "Ir", "Ir", "Ir", "Si", "Si", "Si", "Si", "Ir", "Si", "Si", "Ir", "Ir", "Si", "Ir", "Ir", "Si", "Si", "Ir", "Si", "Si", "Ir", "Ir", "Si", "Ir", "Ir", "Ir", "Ir", "Ir", "Ir", "Ir", "Si", "Si", "Si", "Si", "Si", "Si", "Si", "Si", "Si", "Si", "Si", "Si", "Ir", "Ir", "Ir", "Ir", "Ir", "Ir", "Ir", "Ir", "Ir", "Ir", "Ir", "Ir", "Si", "Si", "Si", "Si", "Si", "Si", "Si", "Si", "Si", "Si", "Si", "Si", "Ir", "Ir", "Ir", "Ir", "Ir", "Ir", "Ir", "Ir", "Ir", "Ir", "Ir", "Ir", "Si", "Si", "Si", "Si", "Si", "Si"], "cartesian_positions_angstrom": [[-15.194, 3.82, -15.279], [-10.746, 1.641, -15.31], [-6.926, 5.948, -15.174], [-9.784, 3.844, -15.227], [-2.422, 2.205, -15.227], [-16.281, 1.662, -15.231], [-1.449, 5.884, -15.158], [-12.516, 5.85, -15.192], [-13.475, 2.147, -15.198], [-4.187, 3.901, -15.048], [-5.186, 1.692, -15.092], [-7.979, 2.214, -15.092], [-16.336, 5.169, -13.684], [-8.076, 4.642, -13.618], [-10.855, 5.172, -13.59], [-3.367, 0.823, -13.558], [-9.1, 0.872, -13.568], [-11.688, 2.959, -13.544], [-14.537, 0.803, -13.533], [-6.277, 3.001, -13.421], [-5.259, 5.219, -13.346], [-13.574, 4.478, -13.412], [-0.456, 2.915, -13.409], [-2.394, 4.553, -13.256], [-14.867, 2.729, -12.107], [-2.197, 2.176, -11.878], [-10.735, 1.569, -11.812], [-0.805, 5.622, -11.542], [-12.316, 5.44, -11.532], [-7.566, 5.62, -11.486], [-5.941, 1.489, -11.568], [-3.984, 4.692, -11.385], [-8.236, 4.528, -9.385], [-14.598, 3.057, -9.477], [-0.07, 4.684, -9.335], [-10.359, 2.935, -9.49], [-12.434, 4.547, -9.274], [-6.232, 2.824, -9.306], [-1.987, 2.903, -9.266], [-4.14, 4.369, -9.044], [-8.326, 5.869, -7.273], [-12.447, 5.976, -7.25], [-16.596, 5.934, -7.23], [-4.161, 5.968, -7.185], [-14.55, 1.42, -7.371], [-10.349, 1.388, -7.341], [-2.056, 1.318, -7.235], [-6.265, 1.301, -7.228], [-12.462, 4.557, -5.193], [-14.54, 2.96, -5.193], [-8.308, 4.557, -5.193], [-10.385, 2.96, -5.193], [-4.154, 4.557, -5.193], [-6.231, 2.96, -5.193], [-16.617, 4.557, -5.193], [-2.077, 2.96, -5.193], [-12.462, 0.0, -3.116], [-14.54, 1.363, -3.116], [-8.308, 0.0, -3.116], [-10.385, 1.363, -3.116], [-4.154, 0.0, -3.116], [-6.231, 1.363, -3.116], [-16.617, 0.0, -3.116], [-2.077, 1.363, -3.116], [-12.462, 4.557, -1.038], [-14.54, 2.96, -1.038], [-8.308, 4.557, -1.038], [-10.385, 2.96, -1.038], [-4.154, 4.557, -1.038], [-6.231, 2.96, -1.038], [-16.617, 4.557, -1.038], [-2.077, 2.96, -1.038], [-12.462, 0.0, 1.038], [-14.54, 1.363, 1.038], [-8.308, 0.0, 1.038], [-10.385, 1.363, 1.038], [-4.154, 0.0, 1.038], [-6.231, 1.363, 1.038], [-16.617, 0.0, 1.038], [-2.077, 1.363, 1.038], [-12.462, 4.557, 3.116], [-14.54, 2.96, 3.116], [-8.308, 4.557, 3.116], [-10.385, 2.96, 3.116], [-4.154, 4.557, 3.116], [-6.231, 2.96, 3.116], [-16.617, 4.557, 3.116], [-2.077, 2.96, 3.116], [-12.462, 0.0, 5.193], [-14.54, 1.363, 5.193], [-8.308, 0.0, 5.193], [-10.385, 1.363, 5.193], [-4.154, 0.0, 5.193], [-6.231, 1.363, 5.193], [-16.617, 0.0, 5.193], [-2.077, 1.363, 5.193], [-0.011, 4.517, 7.22], [-12.426, 4.536, 7.252], [-4.189, 4.529, 7.261], [-8.31, 4.57, 7.295], [-14.522, 2.977, 7.245], [-2.113, 2.953, 7.256], [-6.256, 2.93, 7.302], [-10.358, 2.928, 7.312], [-0.015, 5.936, 9.211], [-12.46, 5.917, 9.285], [-4.175, 5.839, 9.342], [-8.301, 5.968, 9.35], [-14.533, 1.305, 9.276], [-2.118, 1.277, 9.287], [-6.198, 1.363, 9.444], [-10.407, 1.396, 9.48], [-16.608, 4.345, 11.09], [-8.286, 4.522, 11.355], [-14.466, 2.862, 11.329], [-12.562, 4.659, 11.389], [-2.071, 2.79, 11.372], [-4.08, 4.495, 11.458], [-10.462, 3.056, 11.563], [-6.209, 2.917, 11.585], [-16.466, 4.688, 13.431], [-3.442, 5.603, 13.56], [-13.287, 5.588, 13.598], [-8.182, 5.42, 13.606], [-1.83, 1.48, 13.656], [-6.613, 1.553, 13.902], [-14.703, 2.18, 13.947], [-10.751, 2.721, 14.181], [-14.895, 4.546, 15.314], [-1.141, 5.223, 15.384], [-9.449, 4.47, 15.483], [-12.962, 2.903, 15.48], [-2.158, 3.002, 15.501], [-10.411, 0.791, 15.602], [-7.562, 2.951, 15.626], [-6.728, 5.164, 15.666], [-4.97, 0.865, 15.642], [-15.864, 0.814, 15.623], [-3.957, 4.636, 15.696], [-12.213, 5.157, 15.745], [-0.071, 3.901, 17.104], [-3.854, 2.206, 17.17], [-1.064, 1.685, 17.166], [-8.388, 5.841, 17.267], [-13.944, 5.878, 17.216], [-9.349, 2.134, 17.269], [-5.659, 3.836, 17.308], [-2.8, 5.94, 17.249], [-12.158, 1.652, 17.298], [-14.919, 2.202, 17.287], [-11.068, 3.807, 17.341], [-6.62, 1.633, 17.392], [-1.04, 5.16, 18.917], [-6.589, 5.149, 19.067], [-12.136, 5.149, 18.973], [-14.913, 4.618, 18.978], [-3.816, 4.605, 18.948], [-9.357, 4.585, 19.044], [-15.903, 0.906, 18.998], [-4.797, 0.902, 19.009], [-10.344, 0.882, 19.034], [-2.029, 2.95, 18.964], [-7.594, 2.96, 19.096], [-13.153, 2.957, 19.019], [-0.088, 3.873, 20.705], [-5.581, 3.86, 20.78], [-11.161, 3.864, 20.747], [-2.842, 5.879, 20.728], [-8.374, 5.902, 20.781], [-13.919, 5.895, 20.727], [-3.831, 2.19, 20.747], [-9.387, 2.186, 20.776], [-14.932, 2.198, 20.731], [-1.079, 1.648, 20.716], [-6.602, 1.646, 20.783], [-12.154, 1.642, 20.725], [-1.045, 5.146, 22.468], [-6.573, 5.147, 22.522], [-12.115, 5.141, 22.5], [-14.89, 4.609, 22.475], [-3.804, 4.611, 22.508], [-9.342, 4.604, 22.518], [-15.902, 0.898, 22.47], [-4.805, 0.904, 22.504], [-10.35, 0.895, 22.519], [-2.038, 2.927, 22.491], [-7.569, 2.931, 22.531], [-13.117, 2.925, 22.484], [-0.081, 3.869, 24.226], [-5.622, 3.875, 24.286], [-11.124, 3.851, 24.234], [-2.836, 5.898, 24.26], [-8.371, 5.876, 24.282], [-13.921, 5.898, 24.213], [-3.85, 2.196, 24.256], [-9.37, 2.184, 24.266], [-14.928, 2.187, 24.216], [-1.075, 1.647, 24.253], [-6.612, 1.648, 24.296], [-12.145, 1.639, 24.237], [-1.055, 5.149, 26.006], [-6.575, 5.156, 26.081], [-12.129, 5.142, 25.945], [-14.895, 4.586, 25.957], [-3.83, 4.613, 26.011], [-9.353, 4.598, 26.057], [-15.882, 0.885, 25.961], [-4.819, 0.902, 25.99], [-10.335, 0.894, 26.0], [-2.068, 2.953, 25.973], [-7.564, 2.944, 26.044], [-13.14, 2.956, 25.918]]}, "structure_relaxed_in_r2scan": {"lattice_angstrom": [[0.0, 5.92, 0.0], [-16.617, 0.0, 0.0], [-1.397, 0.025, 42.771]], "species": ["Si", "Ir", "Si", "Si", "Ir", "Ir", "Si", "Si", "Ir", "Si", "Ir", "Ir", "Ir", "Ir", "Ir", "Si", "Si", "Si", "Si", "Si", "Ir", "Ir", "Si", "Ir", "As", "As", "As", "Ga", "Ga", "Ga", "As", "Ga", "As", "In", "As", "In", "As", "In", "In", "As", "Ga", "Ga", "Ga", "Ga", "As", "As", "As", "As", "As", "In", "As", "In", "As", "In", "As", "In", "Ga", "As", "Ga", "As", "Ga", "As", "Ga", "As", "As", "In", "As", "In", "As", "In", "As", "In", "Ga", "As", "Ga", "As", "Ga", "As", "Ga", "As", "As", "In", "As", "In", "As", "In", "As", "In", "Ga", "As", "Ga", "As", "Ga", "As", "Ga", "As", "As", "As", "As", "As", "In", "In", "In", "In", "Ga", "Ga", "Ga", "Ga", "As", "As", "As", "As", "As", "As", "In", "As", "In", "As", "In", "In", "Ga", "Ga", "Ga", "Ga", "As", "As", "As", "As", "Ir", "Ir", "Ir", "Si", "Si", "Si", "Si", "Ir", "Si", "Si", "Ir", "Ir", "Si", "Ir", "Ir", "Si", "Si", "Ir", "Si", "Si", "Ir", "Ir", "Si", "Ir", "Ir", "Ir", "Ir", "Ir", "Ir", "Ir", "Si", "Si", "Si", "Si", "Si", "Si", "Si", "Si", "Si", "Si", "Si", "Si", "Ir", "Ir", "Ir", "Ir", "Ir", "Ir", "Ir", "Ir", "Ir", "Ir", "Ir", "Ir", "Si", "Si", "Si", "Si", "Si", "Si", "Si", "Si", "Si", "Si", "Si", "Si", "Ir", "Ir", "Ir", "Ir", "Ir", "Ir", "Ir", "Ir", "Ir", "Ir", "Ir", "Ir", "Si", "Si", "Si", "Si", "Si", "Si"], "cartesian_positions_angstrom": [[-15.218, 3.748, -15.278], [-10.711, 1.566, -15.321], [-6.955, 5.914, -15.14], [-9.794, 3.791, -15.215], [-2.391, 2.177, -15.155], [-16.241, 1.581, -15.216], [-1.441, 5.872, -15.139], [-12.521, 5.839, -15.204], [-13.449, 2.132, -15.15], [-4.201, 3.819, -15.037], [-5.157, 1.62, -15.085], [-7.954, 2.181, -15.077], [-16.345, 5.122, -13.628], [-8.093, 4.612, -13.573], [-10.872, 5.152, -13.571], [-3.389, 0.776, -13.553], [-9.107, 0.852, -13.545], [-11.687, 2.933, -13.584], [-14.532, 0.794, -13.508], [-6.28, 2.952, -13.435], [-5.267, 5.169, -13.345], [-13.587, 4.484, -13.386], [-0.515, 2.852, -13.456], [-2.402, 4.492, -13.254], [-14.886, 2.789, -12.116], [-2.202, 2.116, -11.848], [-10.759, 1.579, -11.839], [-0.908, 5.637, -11.541], [-12.302, 5.454, -11.526], [-7.517, 5.647, -11.493], [-5.898, 1.521, -11.539], [-4.014, 4.736, -11.363], [-8.26, 4.557, -9.387], [-14.614, 3.086, -9.487], [-0.082, 4.719, -9.334], [-10.36, 2.931, -9.522], [-12.436, 4.551, -9.263], [-6.264, 2.848, -9.3], [-1.987, 2.918, -9.266], [-4.144, 4.375, -9.026], [-8.332, 5.874, -7.277], [-12.444, 5.979, -7.257], [-16.599, 5.945, -7.227], [-4.16, 5.978, -7.189], [-14.548, 1.431, -7.371], [-10.353, 1.4, -7.339], [-2.059, 1.33, -7.224], [-6.269, 1.31, -7.222], [-12.462, 4.557, -5.193], [-14.54, 2.96, -5.193], [-8.308, 4.557, -5.193], [-10.385, 2.96, -5.193], [-4.154, 4.557, -5.193], [-6.231, 2.96, -5.193], [-16.617, 4.557, -5.193], [-2.077, 2.96, -5.193], [-12.462, 0.0, -3.116], [-14.54, 1.363, -3.116], [-8.308, 0.0, -3.116], [-10.385, 1.363, -3.116], [-4.154, 0.0, -3.116], [-6.231, 1.363, -3.116], [-16.617, 0.0, -3.116], [-2.077, 1.363, -3.116], [-12.462, 4.557, -1.038], [-14.54, 2.96, -1.038], [-8.308, 4.557, -1.038], [-10.385, 2.96, -1.038], [-4.154, 4.557, -1.038], [-6.231, 2.96, -1.038], [-16.617, 4.557, -1.038], [-2.077, 2.96, -1.038], [-12.462, 0.0, 1.038], [-14.54, 1.363, 1.038], [-8.308, 0.0, 1.038], [-10.385, 1.363, 1.038], [-4.154, 0.0, 1.038], [-6.231, 1.363, 1.038], [-16.617, 0.0, 1.038], [-2.077, 1.363, 1.038], [-12.462, 4.557, 3.116], [-14.54, 2.96, 3.116], [-8.308, 4.557, 3.116], [-10.385, 2.96, 3.116], [-4.154, 4.557, 3.116], [-6.231, 2.96, 3.116], [-16.617, 4.557, 3.116], [-2.077, 2.96, 3.116], [-12.462, 0.0, 5.193], [-14.54, 1.363, 5.193], [-8.308, 0.0, 5.193], [-10.385, 1.363, 5.193], [-4.154, 0.0, 5.193], [-6.231, 1.363, 5.193], [-16.617, 0.0, 5.193], [-2.077, 1.363, 5.193], [-0.008, 4.539, 7.224], [-12.422, 4.551, 7.256], [-4.182, 4.541, 7.262], [-8.305, 4.586, 7.299], [-14.521, 2.992, 7.254], [-2.104, 2.961, 7.268], [-6.25, 2.935, 7.32], [-10.353, 2.934, 7.329], [-0.002, 5.957, 9.234], [-12.456, 5.936, 9.3], [-4.168, 5.852, 9.361], [-8.285, 5.977, 9.378], [-14.525, 1.336, 9.283], [-2.109, 1.298, 9.297], [-6.189, 1.385, 9.461], [-10.397, 1.416, 9.497], [-16.602, 4.374, 11.107], [-8.272, 4.547, 11.378], [-14.453, 2.901, 11.35], [-12.558, 4.718, 11.419], [-2.085, 2.819, 11.395], [-4.081, 4.537, 11.483], [-10.464, 3.098, 11.597], [-6.194, 2.928, 11.64], [-16.486, 4.726, 13.454], [-3.38, 5.633, 13.609], [-13.38, 5.635, 13.638], [-8.153, 5.453, 13.648], [-1.777, 1.527, 13.678], [-6.612, 1.587, 13.954], [-14.686, 2.134, 13.953], [-10.736, 2.798, 14.226], [-14.884, 4.504, 15.353], [-1.129, 5.199, 15.428], [-9.449, 4.493, 15.506], [-12.993, 2.86, 15.562], [-2.142, 2.983, 15.56], [-10.396, 0.802, 15.621], [-7.54, 2.945, 15.7], [-6.729, 5.163, 15.704], [-4.971, 0.872, 15.674], [-15.861, 0.789, 15.661], [-3.958, 4.627, 15.704], [-12.21, 5.129, 15.734], [-0.066, 3.846, 17.151], [-3.81, 2.197, 17.21], [-1.021, 1.64, 17.197], [-8.386, 5.855, 17.317], [-13.924, 5.878, 17.246], [-9.313, 2.144, 17.256], [-5.655, 3.8, 17.342], [-2.808, 5.932, 17.261], [-12.109, 1.594, 17.324], [-14.876, 2.193, 17.269], [-11.077, 3.762, 17.386], [-6.57, 1.582, 17.447], [-1.05, 5.157, 18.887], [-6.598, 5.143, 19.082], [-12.142, 5.147, 18.964], [-14.918, 4.584, 18.941], [-3.816, 4.558, 18.927], [-9.376, 4.549, 19.024], [-15.896, 0.868, 19.0], [-4.779, 0.837, 19.027], [-10.316, 0.853, 19.046], [-2.014, 2.951, 18.972], [-7.587, 2.971, 19.108], [-13.146, 2.962, 19.017], [-0.113, 3.844, 20.686], [-5.587, 3.801, 20.764], [-11.172, 3.824, 20.741], [-2.857, 5.866, 20.703], [-8.388, 5.907, 20.76], [-13.947, 5.9, 20.694], [-3.82, 2.188, 20.708], [-9.383, 2.184, 20.757], [-14.934, 2.201, 20.697], [-1.082, 1.605, 20.685], [-6.598, 1.609, 20.751], [-12.148, 1.597, 20.671], [-1.054, 5.143, 22.446], [-6.579, 5.156, 22.446], [-12.124, 5.149, 22.464], [-14.901, 4.575, 22.416], [-3.812, 4.572, 22.464], [-9.344, 4.564, 22.465], [-15.899, 0.857, 22.414], [-4.786, 0.867, 22.452], [-10.325, 0.855, 22.481], [-2.027, 2.923, 22.443], [-7.552, 2.937, 22.485], [-13.107, 2.935, 22.408], [-0.099, 3.816, 24.149], [-5.644, 3.856, 24.216], [-11.125, 3.796, 24.141], [-2.872, 5.902, 24.193], [-8.377, 5.874, 24.205], [-13.939, 5.91, 24.121], [-3.853, 2.203, 24.188], [-9.356, 2.185, 24.213], [-14.921, 2.197, 24.12], [-1.075, 1.601, 24.207], [-6.604, 1.607, 24.22], [-12.144, 1.612, 24.147], [-1.065, 5.158, 25.915], [-6.589, 5.163, 26.015], [-12.143, 5.15, 25.804], [-14.916, 4.558, 25.864], [-3.84, 4.589, 25.952], [-9.356, 4.561, 25.967], [-15.854, 0.858, 25.832], [-4.813, 0.876, 25.894], [-10.32, 0.837, 25.882], [-2.067, 2.974, 25.862], [-7.549, 2.958, 25.922], [-13.129, 2.977, 25.79]]}}, {"contact_face": "(100)", "contact_strains_percent": [2.1, -5.5], "area_angstrom2": 98.4, "formula": "As53Ga24In25Ir49Si45", "electron_barrier_eV": -0.2, "hole_barrier_eV": 0.72, "interface_energy_J_per_m2": 1.2, "depth_of_the_deepest_atom_whose_bonding_differs_from_the_bulks_angstrom": 4.1, "k_mesh": [4, 2, 1], "largest_force_eV_per_angstrom": 0.076, "relaxation_settled": true, "thickest_mixed_layer_angstrom": 0.0, "contact_atoms": 94, "contact_atoms_over_3.6_angstrom_from_the_semiconductors": 61, "structure_from_the_learned_potential": {"lattice_angstrom": [[0.0, 5.92, 0.0], [-16.617, 0.0, 0.0], [-0.926, 0.609, 39.537]], "species": ["Ir", "Ir", "Ir", "Ir", "Ir", "Ir", "Ir", "Ir", "Ir", "Ir", "Si", "Si", "Si", "Si", "Si", "Si", "Si", "Si", "Si", "Si", "Ir", "Ir", "Ir", "Ir", "Ir", "Ir", "Ir", "Ir", "Ir", "In", "In", "In", "In", "As", "As", "As", "As", "As", "Ga", "As", "Ga", "As", "As", "Ga", "Ga", "As", "In", "As", "As", "As", "In", "In", "In", "Ga", "Ga", "Ga", "Ga", "As", "As", "As", "As", "As", "In", "As", "In", "As", "In", "As", "In", "Ga", "As", "Ga", "As", "Ga", "As", "Ga", "As", "As", "In", "As", "In", "As", "In", "As", "In", "Ga", "As", "Ga", "As", "Ga", "As", "Ga", "As", "As", "In", "As", "In", "As", "In", "As", "In", "Ga", "As", "Ga", "As", "Ga", "As", "Ga", "As", "As", "As", "As", "As", "In", "In", "In", "In", "Ga", "Ga", "Ga", "Ga", "As", "As", "As", "As", "As", "In", "As", "As", "As", "As", "Si", "Si", "Si", "Si", "Si", "Ir", "Ir", "Ir", "Ir", "Ir", "Ir", "Ir", "Ir", "Ir", "Ir", "Si", "Si", "Si", "Si", "Si", "Si", "Si", "Si", "Si", "Si", "Ir", "Ir", "Ir", "Ir", "Ir", "Ir", "Ir", "Ir", "Ir", "Ir", "Si", "Si", "Si", "Si", "Si", "Si", "Si", "Si", "Si", "Si", "Ir", "Ir", "Ir", "Ir", "Ir", "Ir", "Ir", "Ir", "Ir", "Ir", "Si", "Si", "Si", "Si", "Si", "Si", "Si", "Si", "Si", "Si"], "cartesian_positions_angstrom": [[-12.946, 0.332, -18.3], [-15.971, 0.342, -18.281], [-0.875, 2.697, -18.211], [-11.288, 2.687, -18.11], [-14.474, 2.69, -18.34], [-7.713, 2.617, -17.983], [-4.275, 2.626, -18.02], [-6.0, 0.218, -17.939], [-9.442, 0.278, -17.969], [-2.519, 0.277, -18.037], [-12.931, 4.106, -17.256], [-15.879, 4.147, -17.17], [-9.542, 3.914, -17.092], [-2.523, 3.964, -17.04], [-6.014, 3.9, -16.934], [-14.217, 1.329, -16.442], [-11.278, 1.058, -16.424], [-0.854, 1.213, -16.341], [-4.22, 1.024, -16.098], [-7.93, 1.002, -16.053], [-12.84, 5.581, -15.463], [-15.813, 5.799, -15.474], [-4.182, 3.339, -15.325], [-7.981, 3.3, -15.313], [-0.628, 3.346, -15.37], [-6.08, 5.602, -15.23], [-12.572, 2.776, -15.307], [-9.889, 5.505, -15.229], [-2.313, 5.617, -15.234], [-14.994, 2.386, -14.035], [-10.037, 2.152, -14.028], [-6.08, 2.079, -13.88], [-2.389, 2.045, -13.814], [-7.977, 5.038, -13.686], [-4.211, 5.075, -13.68], [-11.688, 4.58, -13.62], [-0.501, 4.99, -13.603], [-14.555, 1.298, -11.634], [-12.364, 5.883, -11.497], [-10.316, 1.397, -11.505], [-8.243, 5.958, -11.322], [-6.179, 1.416, -11.36], [-2.106, 1.402, -11.324], [-0.057, 5.927, -11.28], [-4.151, 5.928, -11.261], [-12.476, 4.555, -9.401], [-14.5, 2.884, -9.494], [-8.319, 4.555, -9.312], [-16.569, 4.506, -9.305], [-4.159, 4.55, -9.254], [-10.401, 2.971, -9.398], [-6.241, 2.998, -9.288], [-2.074, 3.01, -9.269], [-12.469, 5.906, -7.282], [-16.573, 5.922, -7.249], [-8.331, 5.934, -7.245], [-4.152, 5.951, -7.219], [-14.52, 1.386, -7.321], [-10.402, 1.377, -7.304], [-2.053, 1.349, -7.26], [-6.241, 1.36, -7.259], [-12.462, 4.557, -5.193], [-14.54, 2.96, -5.193], [-8.308, 4.557, -5.193], [-10.385, 2.96, -5.193], [-4.154, 4.557, -5.193], [-6.231, 2.96, -5.193], [-16.617, 4.557, -5.193], [-2.077, 2.96, -5.193], [-12.462, 0.0, -3.116], [-14.54, 1.363, -3.116], [-8.308, 0.0, -3.116], [-10.385, 1.363, -3.116], [-4.154, 0.0, -3.116], [-6.231, 1.363, -3.116], [-16.617, 0.0, -3.116], [-2.077, 1.363, -3.116], [-12.462, 4.557, -1.038], [-14.54, 2.96, -1.038], [-8.308, 4.557, -1.038], [-10.385, 2.96, -1.038], [-4.154, 4.557, -1.038], [-6.231, 2.96, -1.038], [-16.617, 4.557, -1.038], [-2.077, 2.96, -1.038], [-12.462, 0.0, 1.038], [-14.54, 1.363, 1.038], [-8.308, 0.0, 1.038], [-10.385, 1.363, 1.038], [-4.154, 0.0, 1.038], [-6.231, 1.363, 1.038], [-16.617, 0.0, 1.038], [-2.077, 1.363, 1.038], [-12.462, 4.557, 3.116], [-14.54, 2.96, 3.116], [-8.308, 4.557, 3.116], [-10.385, 2.96, 3.116], [-4.154, 4.557, 3.116], [-6.231, 2.96, 3.116], [-16.617, 4.557, 3.116], [-2.077, 2.96, 3.116], [-12.462, 0.0, 5.193], [-14.54, 1.363, 5.193], [-8.308, 0.0, 5.193], [-10.385, 1.363, 5.193], [-4.154, 0.0, 5.193], [-6.231, 1.363, 5.193], [-16.617, 0.0, 5.193], [-2.077, 1.363, 5.193], [-12.568, 4.488, 7.168], [-8.226, 4.478, 7.176], [-4.133, 4.487, 7.17], [-0.025, 4.476, 7.158], [-2.084, 2.897, 7.315], [-10.419, 3.005, 7.328], [-14.614, 2.841, 7.373], [-6.16, 2.852, 7.374], [-3.969, 5.847, 9.137], [-12.864, 5.726, 9.203], [-0.147, 5.864, 9.106], [-7.895, 5.77, 9.182], [-5.88, 1.329, 9.578], [-14.821, 1.309, 9.569], [-2.062, 1.38, 9.512], [-11.526, 1.792, 9.701], [-9.096, 1.896, 9.716], [-10.286, 4.742, 10.838], [-13.362, 4.548, 11.367], [-7.272, 4.617, 11.332], [-3.824, 4.557, 11.295], [-0.293, 4.582, 11.232], [-5.548, 1.615, 12.065], [-15.128, 1.57, 12.069], [-11.766, 1.722, 12.121], [-2.059, 1.626, 11.995], [-8.778, 1.749, 12.111], [-5.577, 3.865, 12.946], [-15.213, 3.86, 12.878], [-2.035, 3.864, 12.871], [-3.788, 6.249, 12.992], [-0.333, 6.249, 12.953], [-13.364, 6.247, 13.069], [-11.772, 3.852, 13.114], [-7.228, 6.235, 13.135], [-8.641, 3.843, 13.168], [-10.237, 6.204, 13.226], [-0.332, 2.541, 13.901], [-3.778, 2.563, 13.915], [-10.228, 2.438, 14.236], [-7.077, 2.448, 14.191], [-13.51, 2.564, 14.03], [-2.079, 5.535, 14.741], [-15.245, 5.538, 14.732], [-5.423, 5.473, 14.836], [-8.642, 5.422, 15.054], [-11.848, 5.494, 14.998], [-5.385, 3.289, 15.814], [-8.624, 3.261, 16.021], [-11.832, 3.288, 15.929], [-15.278, 3.304, 15.641], [-2.112, 3.315, 15.668], [-6.988, 0.893, 15.984], [-10.21, 0.905, 16.08], [-13.59, 0.921, 15.804], [-0.367, 0.931, 15.7], [-3.768, 0.934, 15.787], [-6.957, 4.632, 16.998], [-10.244, 4.635, 17.039], [-13.605, 4.602, 16.736], [-0.394, 4.624, 16.612], [-3.713, 4.673, 16.78], [-5.303, 1.712, 17.687], [-8.575, 1.654, 17.873], [-11.922, 1.649, 17.721], [-15.328, 1.639, 17.455], [-2.079, 1.692, 17.474], [-5.262, 3.877, 18.698], [-8.575, 3.863, 18.808], [-11.944, 3.857, 18.693], [-15.374, 3.864, 18.371], [-2.069, 3.863, 18.498], [-6.867, 6.267, 18.795], [-10.287, 6.252, 18.83], [-13.674, 6.234, 18.515], [-0.424, 6.241, 18.439], [-3.645, 6.256, 18.642], [-6.898, 2.521, 19.824], [-10.308, 2.553, 19.785], [-13.726, 2.543, 19.417], [-0.379, 2.504, 19.39], [-3.6, 2.499, 19.688], [-5.217, 5.481, 20.603], [-8.626, 5.464, 20.633], [-12.066, 5.541, 20.456], [-15.388, 5.444, 20.145], [-1.919, 5.463, 20.324]]}, "structure_relaxed_in_r2scan": {"lattice_angstrom": [[0.0, 5.92, 0.0], [-16.617, 0.0, 0.0], [-0.969, 0.542, 39.565]], "species": ["Ir", "Ir", "Ir", "Ir", "Ir", "Ir", "Ir", "Ir", "Ir", "Ir", "Si", "Si", "Si", "Si", "Si", "Si", "Si", "Si", "Si", "Si", "Ir", "Ir", "Ir", "Ir", "Ir", "Ir", "Ir", "Ir", "Ir", "In", "In", "In", "In", "As", "As", "As", "As", "As", "Ga", "As", "Ga", "As", "As", "Ga", "Ga", "As", "In", "As", "As", "As", "In", "In", "In", "Ga", "Ga", "Ga", "Ga", "As", "As", "As", "As", "As", "In", "As", "In", "As", "In", "As", "In", "Ga", "As", "Ga", "As", "Ga", "As", "Ga", "As", "As", "In", "As", "In", "As", "In", "As", "In", "Ga", "As", "Ga", "As", "Ga", "As", "Ga", "As", "As", "In", "As", "In", "As", "In", "As", "In", "Ga", "As", "Ga", "As", "Ga", "As", "Ga", "As", "As", "As", "As", "As", "In", "In", "In", "In", "Ga", "Ga", "Ga", "Ga", "As", "As", "As", "As", "As", "In", "As", "As", "As", "As", "Si", "Si", "Si", "Si", "Si", "Ir", "Ir", "Ir", "Ir", "Ir", "Ir", "Ir", "Ir", "Ir", "Ir", "Si", "Si", "Si", "Si", "Si", "Si", "Si", "Si", "Si", "Si", "Ir", "Ir", "Ir", "Ir", "Ir", "Ir", "Ir", "Ir", "Ir", "Ir", "Si", "Si", "Si", "Si", "Si", "Si", "Si", "Si", "Si", "Si", "Ir", "Ir", "Ir", "Ir", "Ir", "Ir", "Ir", "Ir", "Ir", "Ir", "Si", "Si", "Si", "Si", "Si", "Si", "Si", "Si", "Si", "Si"], "cartesian_positions_angstrom": [[-12.874, 0.423, -18.304], [-16.016, 0.407, -18.241], [-0.884, 2.774, -18.206], [-11.182, 2.779, -18.065], [-14.471, 2.788, -18.308], [-7.629, 2.706, -18.033], [-4.184, 2.694, -18.033], [-5.927, 0.315, -17.964], [-9.341, 0.367, -17.912], [-2.474, 0.37, -17.997], [-12.849, 4.208, -17.273], [-15.891, 4.226, -17.14], [-9.428, 4.015, -17.121], [-2.507, 4.085, -16.999], [-5.946, 4.003, -16.965], [-14.266, 1.304, -16.511], [-11.181, 1.051, -16.478], [-0.86, 1.277, -16.293], [-4.229, 1.092, -16.106], [-7.76, 1.117, -16.198], [-12.807, 5.72, -15.476], [-15.802, 5.849, -15.422], [-4.163, 3.392, -15.321], [-7.925, 3.349, -15.332], [-0.664, 3.419, -15.388], [-6.099, 5.641, -15.228], [-12.472, 2.842, -15.359], [-10.059, 5.336, -15.148], [-2.329, 5.695, -15.188], [-14.957, 2.398, -14.091], [-9.969, 2.142, -14.099], [-6.039, 2.094, -13.881], [-2.399, 2.09, -13.785], [-8.003, 5.065, -13.701], [-4.218, 5.162, -13.663], [-11.918, 4.506, -13.6], [-0.517, 4.998, -13.555], [-14.58, 1.329, -11.627], [-12.432, 5.887, -11.489], [-10.345, 1.36, -11.571], [-8.252, 5.948, -11.332], [-6.207, 1.414, -11.348], [-2.127, 1.414, -11.285], [-0.078, 5.966, -11.264], [-4.17, 5.947, -11.231], [-12.48, 4.558, -9.388], [-14.515, 2.894, -9.489], [-8.338, 4.543, -9.32], [-16.574, 4.528, -9.291], [-4.176, 4.55, -9.234], [-10.415, 2.946, -9.457], [-6.253, 2.993, -9.293], [-2.078, 3.03, -9.26], [-12.468, 5.909, -7.282], [-16.579, 5.93, -7.248], [-8.345, 5.927, -7.26], [-4.161, 5.957, -7.221], [-14.522, 1.388, -7.314], [-10.407, 1.385, -7.318], [-2.06, 1.353, -7.253], [-6.256, 1.357, -7.255], [-12.462, 4.557, -5.193], [-14.54, 2.96, -5.193], [-8.308, 4.557, -5.193], [-10.385, 2.96, -5.193], [-4.154, 4.557, -5.193], [-6.231, 2.96, -5.193], [-16.617, 4.557, -5.193], [-2.077, 2.96, -5.193], [-12.462, 0.0, -3.116], [-14.54, 1.363, -3.116], [-8.308, 0.0, -3.116], [-10.385, 1.363, -3.116], [-4.154, 0.0, -3.116], [-6.231, 1.363, -3.116], [-16.617, 0.0, -3.116], [-2.077, 1.363, -3.116], [-12.462, 4.557, -1.038], [-14.54, 2.96, -1.038], [-8.308, 4.557, -1.038], [-10.385, 2.96, -1.038], [-4.154, 4.557, -1.038], [-6.231, 2.96, -1.038], [-16.617, 4.557, -1.038], [-2.077, 2.96, -1.038], [-12.462, 0.0, 1.038], [-14.54, 1.363, 1.038], [-8.308, 0.0, 1.038], [-10.385, 1.363, 1.038], [-4.154, 0.0, 1.038], [-6.231, 1.363, 1.038], [-16.617, 0.0, 1.038], [-2.077, 1.363, 1.038], [-12.462, 4.557, 3.116], [-14.54, 2.96, 3.116], [-8.308, 4.557, 3.116], [-10.385, 2.96, 3.116], [-4.154, 4.557, 3.116], [-6.231, 2.96, 3.116], [-16.617, 4.557, 3.116], [-2.077, 2.96, 3.116], [-12.462, 0.0, 5.193], [-14.54, 1.363, 5.193], [-8.308, 0.0, 5.193], [-10.385, 1.363, 5.193], [-4.154, 0.0, 5.193], [-6.231, 1.363, 5.193], [-16.617, 0.0, 5.193], [-2.077, 1.363, 5.193], [-12.549, 4.497, 7.181], [-8.24, 4.486, 7.175], [-4.12, 4.489, 7.168], [-0.029, 4.475, 7.154], [-2.08, 2.882, 7.33], [-10.413, 2.981, 7.334], [-14.601, 2.858, 7.364], [-6.161, 2.872, 7.36], [-3.966, 5.857, 9.143], [-12.856, 5.746, 9.231], [-0.135, 5.879, 9.103], [-7.907, 5.813, 9.174], [-5.88, 1.349, 9.531], [-14.822, 1.337, 9.53], [-2.057, 1.377, 9.518], [-11.527, 1.811, 9.764], [-9.133, 1.916, 9.72], [-10.301, 4.718, 10.937], [-13.387, 4.563, 11.373], [-7.267, 4.653, 11.311], [-3.81, 4.566, 11.317], [-0.278, 4.6, 11.244], [-5.547, 1.664, 12.046], [-15.158, 1.638, 12.051], [-11.797, 1.69, 12.218], [-2.045, 1.631, 12.043], [-8.762, 1.756, 12.127], [-5.566, 3.89, 12.916], [-15.241, 3.876, 12.89], [-2.013, 3.888, 12.859], [-3.811, 6.291, 12.99], [-0.301, 6.279, 12.962], [-13.483, 6.264, 13.081], [-11.866, 3.851, 13.145], [-7.191, 6.251, 13.15], [-8.565, 3.831, 13.172], [-10.184, 6.218, 13.285], [-0.333, 2.54, 13.952], [-3.765, 2.578, 13.922], [-10.232, 2.498, 14.224], [-7.037, 2.438, 14.199], [-13.559, 2.537, 14.067], [-2.07, 5.532, 14.749], [-15.254, 5.515, 14.802], [-5.42, 5.471, 14.848], [-8.632, 5.41, 15.066], [-11.863, 5.493, 15.004], [-5.38, 3.295, 15.803], [-8.594, 3.267, 16.016], [-11.852, 3.292, 15.943], [-15.278, 3.292, 15.693], [-2.118, 3.315, 15.673], [-6.99, 0.894, 16.015], [-10.204, 0.925, 16.093], [-13.587, 0.92, 15.835], [-0.37, 0.944, 15.734], [-3.764, 0.952, 15.79], [-6.944, 4.64, 17.015], [-10.247, 4.644, 17.044], [-13.612, 4.612, 16.797], [-0.398, 4.637, 16.643], [-3.71, 4.706, 16.772], [-5.304, 1.743, 17.676], [-8.565, 1.665, 17.897], [-11.92, 1.672, 17.748], [-15.338, 1.647, 17.513], [-2.09, 1.703, 17.489], [-5.205, 3.873, 18.693], [-8.561, 3.883, 18.792], [-11.916, 3.87, 18.732], [-15.409, 3.87, 18.44], [-2.118, 3.865, 18.5], [-6.802, 6.247, 18.821], [-10.274, 6.255, 18.86], [-13.669, 6.236, 18.554], [-0.47, 6.23, 18.502], [-3.677, 6.255, 18.68], [-6.88, 2.526, 19.824], [-10.287, 2.542, 19.812], [-13.712, 2.56, 19.459], [-0.414, 2.494, 19.441], [-3.597, 2.468, 19.723], [-5.206, 5.456, 20.619], [-8.594, 5.472, 20.616], [-12.034, 5.548, 20.482], [-15.401, 5.484, 20.209], [-1.971, 5.442, 20.344]]}}], "notes_on_the_results": {"notes": ["in cell 2 the two interfaces together are rich in the semiconductor's anions, as the search could choose among a face's endings and add atoms; a real contact with fewer to draw on could have another barrier", "at electron barriers under 0.17 eV the Fermi level is inside r²SCAN's own conduction band, whose electrons may hold the barrier up", "the search could add or remove atoms at the chemical potentials given, as if from a reservoir, and the interface energy includes what that gained; had the two crystals been their only source, with pure elements left over or the alloy's proportions shifted, the same cells would give 1.41 J/m², or less if those elements reacted in turn", "the learned potential has this contact's own cell up to 5% from r²SCAN's, so its choice of cells, and the strain energy that the interface energy rests on, are less sure", "the calculated gap is 0.2 to 0.4 eV narrower than the measured one"]}, "run_times": ["structure search with the learned potential PET-MAD, 7 runs (139 to 212 atoms): 744 to 1,444 s each on 16 vCPUs (AMD EPYC).", "r²SCAN relaxation in our DFT code (212 atoms): 410 s on 60 vCPUs (Intel Xeon).", "r²SCAN single point in our DFT code (212 atoms): 975 s on 60 vCPUs (Intel Xeon).", "r²SCAN relaxation in our DFT code (196 atoms): 744 s on 16 vCPUs (AMD EPYC).", "r²SCAN single point in our DFT code (196 atoms): 176 s on 60 vCPUs (AMD EPYC)."]}